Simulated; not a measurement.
{"formula": "Sr3AlO4F", "space_group": "I4/mcm", "property": "Seebeck coefficient against doping and temperature", "of": {"carriers": "holes"}, "method": {"name": "Boltzmann equation at a constant relaxation time, on r²SCAN's bands with spin–orbit coupling", "program": "The DFT code and BoltzTraP2 26.3.1"}, "notes": ["BoltzTraP2 interpolated the bands from 108 k-points that symmetry leaves distinct, and misses further points near the edges by about 1 meV.", "Each mass is that of one parabolic band with as many holes and the same conductivity or Seebeck coefficient.", "The values without an axis are for grains of all orientations side by side.", "While one sign of carrier conducts, the coefficient depends on how the relaxation time changes with energy, and not on its length. The second set of values has scattering in proportion to the density of states, which in doped crystals missed measurements by more, nearly always falling short, and sometimes had the wrong sign.", "Doping only moves the Fermi level in the static crystal's bands, which is crude at 10²¹ per cm³. Phonon drag and polarons are left out, and whether the crystal can be so doped or so heated isn't calculated.", "The remaining notes are on the crystal's structure and ground state.", "The gap in r²SCAN is typically 20 to 30% too narrow, by our tests."], "caution": "Some of these results are doubtful; see the notes after them.", "structure": {"cell": {"a": 6.754, "c": 11.158}, "sites": [["Sr", "4a", 0, 0, 0.25], ["Sr", "8h", 0.1677, 0.6677, 0], ["Al", "4b", 0, 0.5, 0.25], ["O", "16l", 0.1426, 0.6426, 0.3517], ["F", "4c", 0, 0, 0]], "relaxed_in": "r²SCAN", "starting_structure": "a calculated one from the Materials Project"}, "values": {"net_doping_per_cm3": [1e+18, 1e+19, 1e+20, 1e+21], "seebeck_coefficient_microvolt_per_K": {"300 K": [685, 488, 293, 121], "600 K": [765, 567, 369, 176], "900 K": [799, 600, 402, 204]}, "seebeck_coefficient_with_scattering_by_density_of_states_microvolt_per_K": {"300 K": [622, 425, 233, 83], "600 K": [718, 520, 324, 140], "900 K": [764, 565, 367, 174]}, "seebeck_coefficient_by_axis_microvolt_per_K": {"a": {"300 K": [691, 493, 298, 126], "600 K": [774, 576, 378, 186], "900 K": [809, 611, 412, 215]}, "c": {"300 K": [679, 481, 287, 116], "600 K": [753, 555, 357, 162], "900 K": [783, 585, 386, 187]}}, "conductivity_over_relaxation_time_1e18_per_ohm_m_s": {"300 K": [0.013, 0.13, 1.3, 12], "600 K": [0.011, 0.11, 1.1, 10], "900 K": [0.0094, 0.094, 0.94, 8.8]}, "conductivity_over_relaxation_time_by_axis_1e18_per_ohm_m_s": {"a": {"300 K": [0.011, 0.11, 1.1, 10], "600 K": [0.0098, 0.098, 0.98, 9.4], "900 K": [0.0086, 0.086, 0.85, 8.2]}, "c": {"300 K": [0.018, 0.18, 1.7, 16], "600 K": [0.014, 0.14, 1.4, 13], "900 K": [0.011, 0.11, 1.1, 10]}}, "fermi_level_below_the_valence_band_top_eV": {"300 K": [-0.14, -0.08, -0.02, 0.07], "600 K": [-0.34, -0.22, -0.1, 0.04], "900 K": [-0.56, -0.38, -0.2, -0.01]}, "conductivity_mass_in_electron_masses": {"300 K": [2.1, 2.1, 2.2, 2.3], "600 K": [2.5, 2.5, 2.5, 2.7], "900 K": [3.0, 3.0, 3.0, 3.2]}, "seebeck_mass_in_electron_masses": {"300 K": [4.4, 4.4, 4.5, 4.6], "600 K": [4.1, 4.1, 4.1, 3.9], "900 K": [3.5, 3.5, 3.5, 3.3]}, "highest_power_factor_over_relaxation_time_1e10_W_per_m_K2_s": {"300 K": 18, "600 K": 33, "900 K": 37}, "doping_at_that_power_factor_per_cm3": {"300 K": 7e+20, "600 K": 1e+21, "900 K": 1e+21}, "seebeck_coefficient_at_that_power_factor_microvolt_per_K": {"300 K": 142, "600 K": 176, "900 K": 204}, "gap_of_these_bands_eV": 5.06}, "ground_state": {"method": "r²SCAN", "program": "dft", "energy_above_hull_meV_per_atom": 0, "magnetic_order": "none"}, "notes_on_the_results": {"notes": ["The bands have a gap of 5.06 eV, against a gap of 5.05 eV without spin–orbit coupling.", "Within 0.3 eV of their top, the valence bands have maxima at the zone-boundary point k = (0.5, 0.5, 0) (2 valleys) and at the zone-boundary point k = (0, 0, 1) (one valley, 0.09 eV lower). Here k is in the reciprocal axes of the conventional cell. Valleys with a barrier of under 15 meV between them count as one.", "The highest power factor is sought among the dopings of 10¹⁷ to 10²¹ per cm³ that give the coefficient the carriers' own sign, and leave the Fermi level within 0.5 eV of the gap. At 600 and 900 K it is still rising at one of those limits."], "on_the_method": {"known_error": "In our only tests with gaps over 1 eV in r²SCAN, on three oxides and TiCoSb, whose gaps reach 2.2 eV, it fell short of all 14 measured coefficients, typically by a third."}}, "run_times": {"this_property": ["r²SCAN+SOC single point with band energies, 3 runs (18 atoms, 32 k-points): from 11 s (bands at 16 k-points) to 40 s (bands at 106 k-points) on 16 vCPUs (AMD EPYC), summing to 69 s.", "BoltzTraP2, band interpolation and Boltzmann transport (18 atoms, 15 bands, 108 irreducible k-points): 6 s on 4 vCPUs (Intel Xeon).", "BoltzTraP2, band interpolation and search for valleys (18 atoms, 15 bands, 108 irreducible k-points): 2 s on 4 vCPUs (Intel Xeon).", "Together these used 19 vCPU-minutes."]}}